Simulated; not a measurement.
{"series": "interstitial Zn in a stack of amorphous Al₂O₃ on amorphous InGaZnO₄, by its depth at interface 2, amorphous InGaZnO₄ over amorphous Al₂O₃", "what_changes": "its depth, and with it the local bonds and strain, and the potential of any built-in field, which in a glass is an accident of this small cell", "about": "These values are gathered from the members' own records, and the series may have further members that aren't given here. A pair of members is compared in the methods that have both. The methods disagree on it if two put it in opposite orders, each by more than any stated margin, and it's otherwise too close to tell if one is within that margin. Signs are counted likewise. A percentage is null where the mean size is within the margin. Agreement between methods doesn't show that they're right.", "quantities": [{"quantity": "the formation energy of charge +2, in eV, with atoms exchanged with their elements and the Fermi level at the valence edge of amorphous InGaZnO₄", "methods_and_checks": ["Plane-wave PAW DFT, with waves that fade out about a cutoff of 510 eV and end at 561, the one k-point (¼, ¼, ¼) and 0.01 eV of Gaussian smearing. The meta-GGA r²SCAN and the screened hybrid HSE06 each relaxed all the atoms, at a fixed lattice. Each cell is a periodic stack of 200 to 350 atoms or so, and a charge's images are corrected for in a model of layered dielectrics. Each charge has the lowest form that a search found near that site with the charge kept at the defect. Where a level lies outside the stack's gap, one of its charges is only metastable, and may lie several eV over a form that gives its carrier to the bands. A layer's band edges are calculated apart, in the same functional on a k-mesh, and lined up by the potential at its inner atoms. They are the bulk material's, and lack a thin layer's confinement, though a monolayer's are those of the lone sheet. A crystal's have r²SCAN's shift from spin–orbit coupling, which nothing else has, and a glass's lie in the tails of its bands. Against 10 measured levels of dangling bonds at Si and SiC under SiO₂, HSE06 was 0.58 eV off on average (28% of the gap). That failed our check, as it did no better between like cases than predicting no change. On Si its +1/0 levels were on average 0.31 eV too low (28%), and its 0/−1 levels 0.13 eV too high (12%). On SiC those of a C adatom over a second-layer C, which may not be the measured centre, were 2.01 eV too high (62%). Against 46 measured levels of main-group defects in bulk crystals, placed in the middle of such stacks' channels, HSE06 gave a value for 43, and was 0.13 eV off on average (7% of the gap). That missed our marks, but beat predicting no change between like cases. Against 24 measured levels of transition metals placed likewise, HSE06 was 0.18 eV off on average (13% of the gap). That passed our check. Against 9 measured levels in insulators, which are less surely assigned, HSE06 gave a value for 7, and was 0.54 eV off on average (8% of the insulator's calculated gap), mostly too low. That missed our marks, but beat predicting no change between like cases. Against 36 measured valence offsets at insulators, HSE06 was 0.73 eV off on average (36% of their size), mostly too low. That missed our marks, but beat predicting no change between like cases. HSE06's isotropic hyperfine couplings were a median of 22% from 9 measured ones. That missed our marks, but beat predicting no change between like cases."], "members": [{"member": "4.9 Å into the amorphous Al₂O₃ from interface 2, amorphous InGaZnO₄ over amorphous Al₂O₃ (started beside O234)", "HSE06": -6.33, "HISS": -7.62, "r²SCAN": -4.63}, {"member": "1.6 Å into the amorphous Al₂O₃ from interface 2, amorphous InGaZnO₄ over amorphous Al₂O₃ (started beside O73)", "note": "In a cell of twice the area, charge +2 relaxed to other bonds, which is part of its change there.", "HSE06": -5.86, "HISS": -7.06, "r²SCAN": -4.25}, {"member": "1.0 Å into the amorphous Al₂O₃ from interface 2, amorphous InGaZnO₄ over amorphous Al₂O₃ (started beside O214)", "note": "In HSE06 these atoms have left their sites in the clean stack, by up to 1.6 Å: in charge +2, Zn46 and Al177. The energies and levels of such a charge include that rearrangement. In HSE06's charge +2 the stack has rebonded well beyond the defect, and an atom over 5 Å away has moved by over 1 Å. Its energy and levels include that rearrangement. A cell of twice the area moves HSE06's energy of charge +2 by +0.20 eV, so the values aren't converged to better than that. In HSE06 the far atoms' potential fits the model of charge +2 poorly, so its correction is less sure.", "HSE06": -5.79, "HISS": -7.17, "r²SCAN": -4.0}, {"member": "2.7 Å into the amorphous InGaZnO₄ from interface 2, amorphous InGaZnO₄ over amorphous Al₂O₃ (started beside O135)", "note": "In HSE06 these atoms have left their sites in the clean stack, by up to 1.6 Å: in charge +2, In34. The energies and levels of such a charge include that rearrangement.", "HSE06": -5.14, "HISS": -6.31, "r²SCAN": -3.5}, {"member": "4.0 Å into the amorphous InGaZnO₄ from interface 2, amorphous InGaZnO₄ over amorphous Al₂O₃ (started beside O76)", "HSE06": -4.26, "HISS": -5.36, "r²SCAN": -2.72}, {"member": "5.8 Å into the amorphous InGaZnO₄ from interface 2, amorphous InGaZnO₄ over amorphous Al₂O₃ (started beside O95)", "note": "In HSE06's charge +2 the atoms that have moved or rebonded reach nearly or right across the cell, so that form may need its own periodic images. ", "HSE06": -6.06, "HISS": -7.4, "r²SCAN": -4.41}], "agreement": {"margin": 0.05, "all methods": {"on_each_member's_sign": {"agree": 6, "disagree": 0}, "on_each_pair's_order": {"agree": 14, "disagree": 1}}, "HISS against HSE06": {"on_each_member's_sign": {"agree": 6, "disagree": 0}, "on_each_pair's_order": {"agree": 14, "disagree": 1}, "mean_difference": -1.25, "mean_absolute_difference_as_percent_of_the_mean_size": 22.4, "mean_absolute_difference_in_changes_between_members_as_percent_of_their_mean_size": 15.2}, "r²SCAN against HSE06": {"on_each_member's_sign": {"agree": 6, "disagree": 0}, "on_each_pair's_order": {"agree": 15, "disagree": 0}, "mean_difference": 1.66, "mean_absolute_difference_as_percent_of_the_mean_size": 29.7, "mean_absolute_difference_in_changes_between_members_as_percent_of_their_mean_size": 11.6}}}]}